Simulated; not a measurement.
{"film": "amorphous In–Zn oxide (In:Zn = 1:2)", "defect": "one H in an oxygen vacancy", "method": "Plane-wave PAW DFT in VASP 6.6.1, with the potentials In_d, Ga_d_GW, Zn, O and H, at 450 eV, in a periodic amorphous cell of about 72 metal atoms, made self-consistent at the one k-point (¼, ¼, ¼). Each run begins with a rough one in PBEsol, which in a charged cell gives a BRMIX warning, as it starts from neutral atoms. Every run is a single point at a structure that r²SCAN relaxed in our DFT code, in a cell that a learned potential had quenched. A defect's structure is a minimum from a search about one site. It needn't be the lowest there, nor its charge the stable one. The cell has one defect for about 100 O, and a uniform background cancels any charge. Its O are matched to the perfect film's by the least movement, which also names any vacant site, and a distance from the defect is from the nearest of that site and its H. r²SCAN and LAK are meta-GGAs, and HSE06 is a screened hybrid. A quadrupole coupling, as NMR sees it, is C_Q = eQV_zz/h, where V_zz is the largest principal value in size of the electric field gradient at the nucleus, with the atoms at rest and no spin. η is that tensor's asymmetry, from 0 to 1, and near 1 the sign of C_Q means little. Q is 2.85783 for ²H, −25.58 for ¹⁷O, 772 for ¹¹⁵In, 107 for ⁷¹Ga and 122 for ⁶⁷Zn, in mb (Pyykkö, Mol. Phys. 116, 1328, 2018), the last good to 8%. The cores are frozen, so their polarisation is left out. The atoms described are any H, any hydroxyl's O, the nearest metal to any H on metal and, where electrons are trapped, the nearby metal or pair of metals whose spheres gain most s electrons in r²SCAN. Beside an H, those must also match the metals that hold the electrons in our DFT code. If that leaves no O or no metal, the most changed one is added, which is that within 4 Å whose 1s level the defect moves most, up or down. In, Ga and Zn count as bonded to O within 2.65, 2.35 and 2.5 Å, and to H within 2.45, 2.2 and 2.25, and H to O within 1.3.", "film's_making": "The film is modelled by 7 cubic, periodic and stoichiometric cells of 156 atoms, with no surface and no hydrogen of their own. A learned potential cooled each from a melt, at 10 K/ps from 1,900 to 700 K, at no pressure. 1 more of this film's cells was dropped for beginning to crystallise. r²SCAN relaxed the cells to zero pressure, though a cube keeps a shear stress of about 1 GPa, and aged them: it put a vacancy (neutral, and +2) or a proton at each O, or a hydride beside each metal atom, relaxed, undid that and relaxed again, and kept any form that was over 0.04 eV lower with no O–O or metal–metal bond. A wider search can still find lower ones. A sputtered or ALD film isn't made so, and its structure may differ.", "known_errors": "Against PySCF's r²SCAN with all electrons in 11 small molecules, the gradients at In, Ga and Zn were on average 10 to 12% too small with the usual potentials, and 2 to 4% with semicore ones, which free the next s and p shells. With either they were about 4% too small at O, and 3% too large at H. In four cells of amorphous InGaZnO₄, semicore potentials raised In's by 10%, Ga's by 9% and Zn's by 4%. No value here is corrected for that. In five defects' cells with the usual potentials, a cutoff of 600 eV or four k-points moved an element's in r²SCAN by under 1% on average. No larger cell was tried, and no second code has repeated a film.", "lab_check": "Against seven measured couplings of Zn, Ga and O in crystalline oxides and hydroxides, r²SCAN's median miss was 20%, which misses our bar of 15%, LAK's 20% and HSE06's 18%. r²SCAN's were 20 to 26% too small at three Ga, 43% at the one Zn, and up to 17% too large at three O. With semicore potentials, which we tried afterwards, its median miss was 18%. We found none at In or H, or in a film.", "series": "Quadrupole couplings: single H atoms in oxygen vacancies in amorphous In–Zn oxide (In:Zn = 1:2)", "cell": {"name": "cell 7, site 103", "atoms_with_no_defect": "In24 Zn48 O84", "side_Å": 12.44, "film's_density_g/cm³": 6.17}, "charge": "+1", "hydrogen_is": "H on metal", "metals_about_the_vacant_site_in_the_perfect_film": "In3Zn2", "atoms_within_4_Å_of_the_defect_or_described_below,_by_their_numbers_in_this_cell,_xyz_in_Å": "the vacant site: -0.08 0.49 0.46; H 155: 0.00 0.00 0.00; In 17: 0.18 0.99 -1.53; Zn 50: 1.42 -0.42 1.15; O 118: 0.56 1.07 2.13; In 13: -0.28 2.81 1.40; O 109: 0.22 2.89 -0.58; In 10: -2.70 0.08 0.28; Zn 39: -0.53 -0.33 2.97; O 74: -0.30 -0.76 -2.68; O 133: 0.35 -1.86 2.14; O 126: -2.12 -1.92 -0.19; O 135: 2.53 -1.43 0.00; O 142: -2.27 0.86 -1.61; O 136: -2.37 -0.22 2.37; O 87: -2.50 2.50 0.95; O 154: 2.27 0.87 -2.10; Zn 71: -1.06 -2.86 1.24; Zn 55: -1.61 -2.17 -2.14; O 134: 2.66 2.58 0.87; Zn 52: 2.10 1.61 3.11; Zn 51: -2.73 1.67 2.83; Zn 61: 3.25 -0.84 -1.76; O 143: 3.15 0.04 2.38; Zn 42: 2.73 2.55 -1.08; O 88: -1.20 2.68 3.45; In 5: 1.90 -3.36 -0.59; O 105: -0.48 2.23 -3.22", "nuclei": [{"nucleus": "²H of atom 155", "is": "an H on metal", "neighbours_(and_how_many_O_each_metal_has)": "In at 1.84 Å (5 O), Zn at 1.87 Å (4 O); nearest O at 2.45 and 2.80 Å", "C_Q_MHz": {"r²SCAN": 0.046, "LAK": 0.048, "HSE06": 0.047}, "η": {"r²SCAN": 0.44, "LAK": 0.44, "HSE06": 0.48}}, {"nucleus": "¹⁷O of atom 142", "is": "the most changed O within 4 Å", "neighbours_(and_how_many_O_each_metal_has)": "Zn at 1.91 Å (4 O), In at 2.09 Å (5 O), In at 2.21 Å (5 O), In at 2.46 Å (5 O)", "from_the_defect_Å": 2.91, "in_the_perfect_film": "Zn at 1.87 Å (4 O), In at 2.05 Å (6 O), In at 2.19 Å (6 O)", "moved_from_there_Å": 0.18, "in_the_perfect_film_in_r²SCAN": {"C_Q_MHz": -3.22, "η": 0.35}, "C_Q_MHz": {"r²SCAN": -3.86, "LAK": -3.63, "HSE06": -4.14}, "η": {"r²SCAN": 0.86, "LAK": 0.84, "HSE06": 0.84}}, {"nucleus": "¹¹⁵In of atom 17", "is": "the nearest metal to an H on metal", "neighbours": "O at 2.13, 2.15, 2.17, 2.19 and 2.46 Å; H at 1.84 Å; nearest metal In at 2.98 Å", "from_the_defect_Å": 1.84, "in_the_perfect_film": "O at 2.13, 2.15, 2.17, 2.19, 2.20 and 2.23 Å; nearest metal Zn at 2.91 Å", "moved_from_there_Å": 0.26, "in_the_perfect_film_in_r²SCAN": {"C_Q_MHz": 80, "η": 0.57}, "C_Q_MHz": {"r²SCAN": 201, "LAK": 200, "HSE06": 210}, "η": {"r²SCAN": 0.3, "LAK": 0.32, "HSE06": 0.3}}], "other_atoms_within_4_Å": {"columns": "the atom (and its neighbours), its distance from the defect in Å, C_Q in MHz in the perfect film in r²SCAN, the same here in r²SCAN, LAK and HSE06, and η here in r²SCAN", "rows": ["Zn 50 (4 O and 1 H, was 4 O) 1.87 -17.5 -28.5 -28.8 -29.6 0.28", "O 118 (InZn3, was In2Zn2) 1.88 1.46 2.79 2.66 2.92 0.75", "In 13 (5 O, was 6 O) 2.51 -174 -213 -213 -227 0.86", "O 109 (In2Zn, was In2Zn2) 2.63 3.08 4.45 4.23 4.64 0.59", "In 10 (5 O, was 6 O) 2.65 -277 291 289 307 0.41", "Zn 39 (4 O, was 5 O) 2.68 15.9 9.9 10.1 10.1 0.46", "O 74 (In2Zn2) 2.80 -1.31 -2.17 -2.20 -2.20 0.62", "O 133 (Zn4) 2.85 2.69 1.65 1.59 1.70 0.46", "O 126 (InZn3) 2.87 1.95 1.98 1.90 2.05 0.41", "O 135 (InZn3) 2.91 -1.00 -1.48 -1.36 -1.60 0.55", "O 136 (InZn3) 3.06 -1.97 2.46 2.38 2.55 0.62", "O 87 (In3Zn2, was In2Zn2) 3.18 2.86 3.83 3.70 3.97 0.08", "O 154 (InZn3) 3.22 -3.16 -2.61 -2.49 -2.75 0.92", "Zn 71 (4 O) 3.30 9.5 -8.8 -9.0 -9.1 0.64", "Zn 55 (4 O) 3.45 23.8 22.8 23.3 22.9 0.42", "O 134 (In2Zn, was In3Zn2) 3.47 1.23 2.47 2.32 2.57 0.68", "Zn 52 (4 O, was 5 O) 3.61 -14.4 -21.7 -22.0 -22.6 0.58", "Zn 51 (4 O) 3.75 -14.0 23.0 23.4 23.2 0.39", "Zn 61 (4 O) 3.79 -18.9 -17.2 -17.4 -17.9 0.85", "O 143 (InZn4, was InZn3) 3.79 -1.60 2.02 2.00 2.05 0.66", "Zn 42 (4 O, was 5 O) 3.81 -8.7 22.4 22.8 22.9 0.59", "O 88 (In2Zn2) 3.87 2.83 4.44 4.23 4.63 0.82", "In 5 (5 O) 3.90 161 147 144 155 0.62", "O 105 (In2Zn2) 3.95 -2.82 -3.31 -3.12 -3.50 0.73"]}, "run_times": ["r²SCAN ground state, with core levels and field gradients, in VASP, 2 runs (156 atoms): 443 to 590 s each on 16 vCPUs (AMD EPYC).", "LAK ground state, with core levels and field gradients, in VASP (156 atoms): 502 s on 16 vCPUs (Intel Xeon).", "HSE06 ground state, with core levels and field gradients, in VASP (156 atoms): 2,280 s on 16 vCPUs (AMD EPYC)."]}